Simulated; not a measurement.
{"formula": "PtAuZn2", "space_group": "Pmmm", "property": "relaxed structure and formation energy", "method": {"name": "r²SCAN", "program": "our DFT code", "known_error": "On alloys and other crystals with few anions or none in our tests, it missed measured formation enthalpies by 0.05 eV per atom and volumes by 1.5% on average. Its competing phases and elements may have used any of our builds. Put on one zero, their energies agreed within 0.13 meV per atom in nine of ten, but about one magnetic run in fifty ended in another state."}, "notes": ["A learned potential took the relaxation's first steps, and DFT finished it. No distortion of lower symmetry was looked for, except any that an order of spins or orbitals brings, so the crystal may be unstable against one.", "The values with spin–orbit coupling rest on a further run, with no atom moved. All the others leave it out. In our tests on six compounds, our DFT code and VASP differed by 0.01 eV per atom on average in the coupling's effect on the formation energy.", "The hull is built from a list of measured and predicted phases of these elements, in the same method. Most of those were relaxed by a learned potential and then loosely by DFT, which in a few left the potential's cell as it was.", "In our tests the cohesive energies of 22 transition metals missed by 0.4 eV per atom on average, and a compound carries its elements' errors in proportion.", "The states at the Fermi level are averaged over about 0.1 eV.", "The formation energy is relative to fcc Pt, fcc Au and hcp Zn."], "caution": "Some of these results are doubtful; see the notes after them.", "structure": {"cell": {"a": 2.884, "b": 3.651, "c": 5.646}, "sites": [["Pt", "1a", 0, 0, 0], ["Au", "1c", 0, 0, 0.5], ["Zn", "2t", 0.5, 0.5, 0.2371]], "relaxed_in": "r²SCAN", "before_relaxation": {"source": "a calculated one from the Alexandria database", "space_group": "Pmmm", "cell": {"a": 2.974, "b": 3.638, "c": 5.692}, "sites": [["Pt", "1a", 0, 0, 0], ["Au", "1c", 0, 0, 0.5], ["Zn", "2t", 0.5, 0.5, 0.238]]}}, "values": {"formation_energy_eV_per_atom": -0.413, "energy_above_hull_meV_per_atom": 19, "cohesive_energy_eV_per_atom": 3.42, "band_gap_eV": 0.0, "states_at_fermi_level_per_eV_per_atom": 0.26, "unenhanced_sommerfeld_coefficient_mJ_per_K2_per_mol_of_atoms": 0.61, "density_g_per_cm3": 14.6, "volume_Å3_per_atom": 14.86, "magnetic_order": "none", "formation_energy_with_spin_orbit_eV_per_atom": -0.403, "band_gap_with_spin_orbit_eV": 0.0, "states_at_fermi_level_with_spin_orbit_per_eV_per_atom": 0.25, "dimensions_of_bonding": 3, "is_polar": false, "nearest_neighbours_Å": {"Pt–Zn": 2.68, "Zn–Zn": 2.68, "Au–Zn": 2.76}, "neighbours": {"Pt": "8 Zn at 2.68 Å, 2 Au at 2.82 Å and 2 Pt at 2.88 Å [cuboctahedron]", "Au": "8 Zn at 2.76 Å, 2 Pt at 2.82 Å and 2 Au at 2.88 Å [cuboctahedron]", "Zn": "4 Zn (1 at 2.68, 2 at 2.88 and 1 at 2.97 Å), 4 Pt at 2.68 Å and 4 Au at 2.76 Å [cuboctahedron]"}, "lowest_mixture_of_other_formulas": [{"formula": "AuZn", "space_group": "P2_13", "share_of_atoms": 0.5, "formation_energy_eV_per_atom": -0.232, "structure_is_by_analogy": true}, {"formula": "PtZn", "space_group": "P4/mmm", "share_of_atoms": 0.5, "formation_energy_eV_per_atom": -0.632, "structure_is_from": "the Materials Project"}], "energy_above_that_mixture_meV_per_atom": 19}, "notes_on_the_results": {"notes": ["The AuZn in the mixture lies 10 meV per atom below a measured form, which is in space group Pm-3m (COD 1510322).", "Another structure of this formula, one from Alexandria in space group P4/mmm, lies 3 meV per atom below the crystal, which counts as a tie, and has nearly the same volume.", "No lower state came from starting with parallel spins."]}, "run_times": {"relaxation_and_ground_state": ["The learned potential PET-MAD, first guess at the structure, which DFT may not use (4 atoms): 12 s on 4 vCPUs (AMD EPYC).", "Our DFT code, r²SCAN single point, 4 runs (4 atoms): from 4 s (504 k-points, light settings) to 9 s (504 k-points, spin-polarised, light settings) on 4 vCPUs (AMD EPYC), summing to 25 s.", "Our DFT code, r²SCAN relaxation (4 atoms, 630 k-points, 7 steps): 9 s on 4 vCPUs (AMD EPYC).", "Our DFT code, r²SCAN relaxation (4 atoms, 3,528 k-points, 7 steps): 18 s on 16 vCPUs (AMD EPYC).", "Our DFT code, r²SCAN single point with band energies (4 atoms, 700 k-points, bands at 559 k-points): 13 s on 4 vCPUs (AMD EPYC).", "Our DFT code, r²SCAN single point with density of states (4 atoms, 2,592 k-points): 23 s on 4 vCPUs (AMD EPYC).", "Our DFT code, r²SCAN+SOC single point with density of states (4 atoms, 2,592 k-points): 25 s on 16 vCPUs (AMD EPYC).", "Together these used 17 vCPU-minutes."]}}